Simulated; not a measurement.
{"formula": "Ni9Al3C", "space_group": "P4/mmm", "property": "plasma frequency and Fermi velocity", "method": {"name": "r²SCAN", "program": "The DFT code and BoltzTraP2 26.3.1", "known_error": "In our tests on 28 metals, its plasma frequencies missed the measured ones by 13% in the median and were mostly too high, most of all in the magnets Fe and FeSn, at 1.7 and 2.6 times the measured."}, "notes": ["BoltzTraP2 interpolated the bands from 164 irreducible k-points. The sums over the Fermi surface are at 300 K, without spin–orbit coupling. The plasma frequency is Drude's, unscreened. All electrons are taken to have one mean free path λ, which isn't calculated. Correlations that make electrons heavier are left out."], "structure": {"cell": {"a": 3.671, "c": 10.389}, "sites": [["Ni", "1a", 0, 0, 0], ["Ni", "2e", 0, 0.5, 0.5], ["Ni", "2g", 0, 0, 0.3233], ["Ni", "4i", 0, 0.5, 0.1597], ["Al", "1c", 0.5, 0.5, 0], ["Al", "2h", 0.5, 0.5, 0.3146], ["C", "1b", 0, 0, 0.5]], "relaxed_in": "r²SCAN", "starting_structure": "a calculated one from the Materials Project"}, "values": {"plasma_frequency_eV": 2.15, "rms_fermi_velocity_1e5_m_per_s": 1.8, "resistivity_times_mean_free_path_1e-16_ohm_m2": 20.8, "lowest_plasma_frequency_eV": 1.7, "highest_plasma_frequency_eV": 2.34, "resistivity_times_mean_free_path_along_best_axis_1e-16_ohm_m2": 18.0, "resistivity_times_mean_free_path_along_worst_axis_1e-16_ohm_m2": 30.4}, "ground_state": {"method": "r²SCAN", "program": "dft", "energy_above_hull_meV_per_atom": 55, "magnetic_order": "none"}, "notes_on_the_results": {"notes": ["The plasma frequency is 2.34 eV in the ab plane and 1.70 along c, with a root mean square of 2.15. On their own k-mesh, these sums have 0.59 states per eV and atom at the Fermi level.", "The resistivity times λ is 18.0 × 10⁻¹⁶ Ω m² in the ab plane and 30.4 along c, with a harmonic mean of 20.8."]}, "run_times": {"this_property": ["r²SCAN single point with band energies (13 atoms, 324 k-points, bands at 60 k-points): 52 s on 4 vCPUs (Intel Xeon).", "r²SCAN single point with band energies, 2 runs (13 atoms, 324 k-points): 9 s (bands at 164 k-points) and 14 s (bands at 320 k-points) on 16 vCPUs (AMD EPYC).", "BoltzTraP2, band interpolation and Boltzmann transport, 2 runs (13 atoms, 10 bands): 6 s (60 irreducible k-points) and 6 s (164 irreducible k-points) on 4 vCPUs (AMD EPYC).", "Together these used 10 vCPU-minutes."]}}